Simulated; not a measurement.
{"formula": "BaPt3Ga5", "space_group": "Cmcm", "property": "plasma frequency and Fermi velocity", "method": {"name": "r²SCAN", "program": "The DFT code and BoltzTraP2 26.3.1", "known_error": "In our tests on 28 metals, its plasma frequencies missed the measured ones by 13% in the median and were mostly too high, most of all in the magnets Fe and FeSn, at 1.7 and 2.6 times the measured."}, "notes": ["BoltzTraP2 interpolated the bands from 795 irreducible k-points. The sums over the Fermi surface are at 300 K, without spin–orbit coupling. The plasma frequency is Drude's, unscreened. All electrons are taken to have one mean free path λ, which isn't calculated. Correlations that make electrons heavier are left out."], "structure": {"cell": {"a": 4.196, "b": 12.92, "c": 12.929}, "sites": [["Ba", "4c", 0, 0.1713, 0.25], ["Pt", "4c", 0, 0.8863, 0.25], ["Pt", "8f", 0, 0.3884, 0.5319], ["Ga", "4a", 0, 0, 0], ["Ga", "8f", 0, 0.2001, 0.5657], ["Ga", "8f", 0, 0.4527, 0.1531]], "relaxed_in": "r²SCAN", "starting_structure": "a calculated one from the Alexandria database"}, "values": {"plasma_frequency_eV": 4.24, "rms_fermi_velocity_1e5_m_per_s": 6.12, "resistivity_times_mean_free_path_1e-16_ohm_m2": 18.4, "lowest_plasma_frequency_eV": 2.4, "highest_plasma_frequency_eV": 5.76, "resistivity_times_mean_free_path_along_best_axis_1e-16_ohm_m2": 10.8, "resistivity_times_mean_free_path_along_worst_axis_1e-16_ohm_m2": 46.1}, "ground_state": {"method": "r²SCAN", "program": "dft", "energy_above_hull_meV_per_atom": 26, "magnetic_order": "none"}, "notes_on_the_results": {"notes": ["The plasma frequency is 5.76 eV along a, 3.89 along c and 2.40 along b, with a root mean square of 4.24. On their own k-mesh, these sums have 0.36 states per eV and atom at the Fermi level.", "The resistivity times λ is 10.8 × 10⁻¹⁶ Ω m² along a, 20.5 along c and 46.1 along b, with a harmonic mean of 18.4."]}, "run_times": {"this_property": ["r²SCAN single point with band energies, 7 runs (18 atoms, 180 k-points): from 16 s (bands at 54 k-points) to 74 s (bands at 795 k-points) on 16 vCPUs (AMD EPYC), summing to 5.9 min.", "BoltzTraP2, band interpolation and Boltzmann transport, 4 runs (18 atoms, 11 bands): from 5 s (54 irreducible k-points) to 6 s (795 irreducible k-points) on 4 vCPUs (AMD EPYC), summing to 22 s.", "Together these used 96 vCPU-minutes."]}}